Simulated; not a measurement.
{"formula": "SnTe2", "space_group": "Ibam", "property": "Mössbauer parameters", "of": {"nucleus": "119Sn"}, "method": {"name": "r²SCAN+rVV10", "program": "dft", "known_error": "In our tests its isomer shifts missed 27 measured ones by 0.12 mm/s on average, and its splittings were typically a quarter off, and too large for tin(II)."}, "notes": ["The parameters are for atoms at rest. Velocities are for the γ ray of 23.87 keV. The splitting has the sign of eQVzz, for the excited level's tabulated quadrupole moment Q of −132 mb (Stone, IAEA, INDC(NDS)-0833, 2021).", "The isomer shift is against CaSnO₃ or SnO₂, from the density at the nucleus by a straight line that is fitted to the measured shifts of 27 sites. How well it ranks similar crystals hasn't been tested.", "Spin–orbit coupling is left out, which can move the gradients at and beside Sn and Te. In our tests it moved some heavy elements' by next to nothing, and Bi's in Bi₂Se₃ by over half.", "The remaining notes are on the crystal's structure and ground state.", "With spin–orbit coupling a gap in r²SCAN+rVV10 is usually too narrow, so it needn't be nearer the real one than the gap without."], "caution": "The crystal's structure or ground state is in some doubt; see the notes after the results.", "values": {"sites": {"Sn": {"isomer_shift_mm_per_s": 1.87, "quadrupole_splitting_mm_per_s": -0.16, "Vzz_1e21_V_per_m2": 1.97, "asymmetry": 0.23, "Vzz_axis": "along b"}}}, "structure": {"cell": {"a": 6.916, "b": 9.715, "c": 7.017}, "sites": [["Sn", "4a", 0, 0, 0.25], ["Te", "8j", 0.2634, 0.3559, 0]], "relaxed_in": "r²SCAN+rVV10", "starting_structure": "a calculated one from the Open Quantum Materials Database"}, "ground_state": {"method": "r²SCAN+rVV10", "program": "dft", "energy_above_hull_meV_per_atom": 101, "magnetic_order": "none"}, "notes_on_the_results": {"notes": ["By Löwdin's projections, Sn's valence shell holds 1.39 s and 2.23 p electrons, of which the p orbital along the axis of Vzz holds 0.76 electrons, and the two across it 0.73 each on average. These counts move charge from anions to cations, so they compare only between sites with like neighbours, and to about 0.03 electron. In our tests an imbalance of under 0.2 electron followed the gradient poorly. In a few test crystals an s electron was worth about +3.6 mm/s of shift, and a p electron −0.4.", "The remaining notes are on the crystal's structure and ground state.", "The crystal's relaxation moved far from the starting structure.", "Another structure of this formula, one built by analogy with a form of SnS₂, in space group P6_3mc, lies 58 meV per atom below the crystal.", "In r²SCAN+rVV10, a gap as narrow as this crystal's is often half the real one, or less."]}, "run_times": {"this_property": ["r²SCAN+rVV10 single point with electric field gradients (6 atoms, 192 k-points): 19 s on 4 vCPUs (Intel Xeon).", "r²SCAN+rVV10 single point (6 atoms, 192 k-points): 31 s on 4 vCPUs (Intel Xeon).", "Together these used 3.3 vCPU-minutes."]}}